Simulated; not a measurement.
{"formula": "HfZrTiNi2Pd2As4", "space_group": "Pm", "property": "plasma frequency and Fermi velocity", "method": {"name": "r²SCAN", "program": "The DFT code and BoltzTraP2 26.3.1", "known_error": "In our tests on 28 metals, its plasma frequencies missed the measured ones by 13% in the median and were mostly too high, most of all in the magnets Fe and FeSn, at 1.7 and 2.6 times the measured."}, "notes": ["BoltzTraP2 interpolated the bands from 819 irreducible k-points. The sums over the Fermi surface are at 300 K, without spin–orbit coupling. The plasma frequency is Drude's, unscreened. All electrons are taken to have one mean free path λ, which isn't calculated. Correlations that make electrons heavier are left out."], "caution": "Some of these results are doubtful; see the notes after them.", "values": {"plasma_frequency_eV": 0.9, "rms_fermi_velocity_1e5_m_per_s": 2.18, "resistivity_times_mean_free_path_1e-16_ohm_m2": 141, "lowest_plasma_frequency_eV": 0.68, "highest_plasma_frequency_eV": 1.02, "resistivity_times_mean_free_path_along_best_axis_1e-16_ohm_m2": 105, "resistivity_times_mean_free_path_along_worst_axis_1e-16_ohm_m2": 252}, "structure": {"cell": {"a": 6.377, "b": 3.792, "c": 7.48, "beta": 91.55}, "sites": [["Hf", "1a", 0, 0, 0], ["Zr", "1b", 0.0724, 0.5, 0.3707], ["Ti", "1a", 0.5018, 0, 0.8692], ["Ni", "1a", 0.3944, 0, 0.2421], ["Ni", "1b", 0.6807, 0.5, 0.1256], ["Pd", "1a", 0.8979, 0, 0.6204], ["Pd", "1b", 0.1848, 0.5, 0.7476], ["As", "1a", 0.3322, 0, 0.5537], ["As", "1a", 0.7642, 0, 0.3005], ["As", "1b", 0.3081, 0.5, 0.0689], ["As", "1b", 0.7616, 0.5, 0.8147]], "relaxed_in": "r²SCAN", "starting_structure": "a calculated one from the Open Quantum Materials Database"}, "ground_state": {"method": "r²SCAN", "program": "dft", "energy_above_hull_meV_per_atom": 22, "magnetic_order": "none"}, "notes_on_the_results": {"notes": ["The plasma frequency is 1.02 eV along b, 0.97 at 3° from [101] and 0.68 at 12° from [10−1], with a root mean square of 0.90. On their own k-mesh, these sums have 0.11 states per eV and atom at the Fermi level.", "The resistivity times λ is 105 × 10⁻¹⁶ Ω m² along b, 128 along [101] and 252 at 10° from [10−1], with a harmonic mean of 141.", "In this method it has few carriers, whose number rests on a slight overlap of the bands, so these figures are only rough."]}, "run_times": {"this_property": ["r²SCAN single point with band energies, 5 runs (11 atoms, 240 k-points): from 23 s (bands at 124 k-points) to 48 s (bands at 819 k-points) on 16 vCPUs (AMD EPYC), summing to 3.2 min.", "BoltzTraP2, band interpolation and Boltzmann transport, 3 runs (11 atoms, 5 bands): from 3 s (124 irreducible k-points) to 5 s (819 irreducible k-points) on 4 vCPUs (AMD EPYC), summing to 11 s.", "Together these used 52 vCPU-minutes."]}}